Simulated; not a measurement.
{"reaction": "PdCp(allyl) + H2 → Pd(allyl)H + CpH", "what": "Exchange of Cp in (allyl)(cyclopentadienyl)palladium with H2, in the gas", "ligands": {"Cp": "cyclopentadienyl", "allyl": "allyl"}, "about": "Each species is calculated as one uncharged molecule in vacuum, in its lowest form found, whatever its form in a real solid, liquid or vapour. Molecules are chosen to fill series, and some have never been made.", "series": ["Exchange of Cp in PdCp(allyl) with a co-reactant, in the gas"], "method": {"program": "The DFT code, in Gaussian basis sets, with all electrons and scalar relativity (X2C).", "structures": "Shapes, conformers and spins were searched with the learned potential OrbMol-v2. The lowest few of each spin were then relaxed in PBE0-D3(BJ), which also gave the harmonic vibrations. That used x2c-TZVPPall on C and H, and the energies' basis on other atoms.", "energies": "Single points on those structures, each with a search for lower electronic states, in x2c-TZVPPall (quadruple zeta from K on) with added diffuse functions, and with no counterpoise correction. Open shells are unrestricted, and so is a singlet where that lowers it. Each species has the spin that is lowest in ωB97M-V, which is the main method. ωB97M(2) is a double hybrid. Its second-order term can fail badly for a partly filled d shell, above all in the first row.", "CCSD(T)": "On restricted Hartree–Fock orbitals, in x2c-TZVPPall, plus MP2's change on going to x2c-QZVPPall with added diffuse functions. Hf to Hg instead have cc-pwCVTZ-PP and cc-pwCVQZ-PP, with core potentials. The valence is correlated, with any shells just under it, and the rest is frozen. It isn't extrapolated to a complete basis.", "thermal_terms": "An ideal gas at 1 bar, of rigid rotors with PBE0-D3(BJ)'s unscaled harmonic vibrations. The entropy of modes under about 100 cm⁻¹ is damped by Grimme's formula. Only one conformer counts, so entropies and free energies of floppy molecules are rough. All the methods share these terms, and the spin–orbit shift.", "charges_and_bond_orders": "Intrinsic charges and spin populations come from the DFT code's own form of intrinsic atomic orbitals, and bond orders are Wiberg–Mayer indices in similar orbitals.", "spin_orbit_coupling": "Its shift is that of self-consistent two-component PBE0, in a triple-zeta basis with spin–orbit core potentials on heavy atoms. A light degenerate radical has its first-order lowering instead, and a free F, Cl or Br atom has its hydride's shift plus that lowering (an atom's from the DFT code's built-in PBE atom)."}, "check_against_measurements": "This reaction counts as unchecked, as the check had too few cases like it. On 30 measured exchange enthalpies (nearly all the mean, per ligand, of replacing all of a centre's halides, methyls or hydrides with HF or water), ωB97M-V is off by a mean of 5 kJ/mol (11%), and passes the marks that were set beforehand.", "check_of_the_search": "Of 139 random reactions that were searched again, with 2.5 times the effort and other random starts, 0 of 263 species and 2 of 32 saddles came out over 4 kJ/mol lower. The largest fall in a barrier was 41 kJ/mol (13%). The reaction enthalpies moved by a mean of 0.1 kJ/mol (0.04%). That leaves out 1 whose repeat hadn't ended.", "products_less_reactants": {"enthalpy_at_298_K_kJ_per_mol": {"ωB97M-V": 127.3, "PBE0-D3(BJ)": 128.4, "r²SCAN-D4": 139.1, "ωB97M(2)": 157.6, "CCSD(T)": 146.0}, "agreement": "The 5 values agree on its sign. They span 30 kJ/mol, or 24% of ωB97M-V's.", "its_parts_kJ_per_mol": {"ωB97M-V electronic energy": 118.4, "spin–orbit shift": 0.0, "PBE0-D3(BJ) zero-point energy": 14.9, "heating to 298 K": -6.0}, "PBE0-D3(BJ)_entropy_at_298_K_J_per_mol_K": 64, "ωB97M-V_Gibbs_energy_at_1_bar_kJ_per_mol": {"298 K": 108, "500 K": 95, "700 K": 83}, "D3(BJ)_dispersion's_part_of_PBE0's_value_kJ_per_mol": 10.8}, "barrier": {"path": "One step, in the reactant's spin, in which one molecule of the co-reactant binds to the centre, and passes a hydrogen to the leaving ligand's donor atom. No other mechanism was searched, and one may be faster. Oxidative addition followed by reductive elimination, a common path on a centre with d electrons to spare, wasn't searched.", "search": "It's the lowest found in 24 tries with the learned potential OrbMol-v2, refined in PBE0-D3(BJ). Only the potential's own saddle, which lies close by, was followed downhill to both sides.", "check_against_measurements": "This kind of step is unchecked, as the check had no such case. A check on 9 measured activation energies (of β-hydride elimination from alkyls of B, Al and Ga, and of the decay of SiH4, Si2H6 and GeH4) missed its marks, as only 5 gave a saddle in PBE0. With ωB97M-V added for such saddles, 9 of the same cases give one, and ωB97M-V is off by a mean of 10 kJ/mol (6.3%), and most on Si2H6, whose saddle lies under its products. Its changes between like molecules are 83% off, and too few are clear for a verdict.", "notes": ["In enthalpy the saddle lies below the separate products, so parting those takes more than this barrier."], "from_the_separate_reactants_to_the_saddle_without_tunnelling": {"enthalpy_at_298_K_kJ_per_mol": {"ωB97M-V": 106.5, "PBE0-D3(BJ)": 83.6, "r²SCAN-D4": 82.0, "ωB97M(2)": 116.3, "CCSD(T)": 112.9}, "agreement": "The 5 values agree on its sign. They span 34 kJ/mol, or 32% of ωB97M-V's.", "its_parts_kJ_per_mol": {"ωB97M-V electronic energy": 107.6, "spin–orbit shift": 0.0, "PBE0-D3(BJ) zero-point energy": 6.0, "heating to 298 K": -7.1}, "PBE0-D3(BJ)_entropy_at_298_K_J_per_mol_K": -114, "ωB97M-V_Gibbs_energy_at_1_bar_kJ_per_mol": {"298 K": 140, "500 K": 165, "700 K": 190}, "D3(BJ)_dispersion's_part_of_PBE0's_value_kJ_per_mol": -6.2}, "saddle_in_PBE0-D3(BJ)": {"imaginary_wavenumber_cm⁻¹": 1193, "breaking": [{"bond": "H–H", "length_Å": 1.129, "order": 0.34}, {"bond": "Pd–C", "length_Å": 2.85, "order": 0.05}], "forming": [{"bond": "C–H", "length_Å": 1.414, "order": 0.41}, {"bond": "Pd–H", "length_Å": 1.649, "order": 0.35}], "moving_hydrogen's_intrinsic_charge_e": 0.15, "centre's_intrinsic_charge_e": 0.57, "atoms_Å": "Pd 0.000 0.000 0.000; C -1.996 -0.744 -1.893; C -2.483 -2.012 -1.490; C -1.404 -2.822 -1.181; C -0.211 -2.137 -1.485; C -0.530 -0.863 -1.981; H -2.569 0.017 -2.406; H -3.521 -2.240 -1.298; H -1.460 -3.808 -0.741; H 0.787 -2.544 -1.408; H 0.096 -0.246 -2.612; C 2.029 0.758 -0.334; C 1.777 0.553 1.025; C 0.669 1.171 1.641; H 1.792 1.709 -0.799; H 2.775 0.155 -0.836; H 2.264 -0.274 1.532; H 0.371 2.171 1.343; H 0.395 0.884 2.647; H -1.550 -0.207 0.524; H -1.853 -0.296 -0.560"}}, "rates": {"method": "Transition-state theory for this one path, with no tunnelling or recrossing, for a free precursor molecule in 100 Pa of the co-reactant. It's capped where the step or its reverse would outrun the collisions of hard spheres 5 Å across. Oxidative addition followed by reductive elimination, a common path on a centre with d electrons to spare, wasn't searched. It's the forward rate alone, in the high-pressure limit, so a small molecule at a reactor's pressure can be far slower, and a surface far faster. The rates aren't checked against measurements, and an error of 10 kJ/mol changes one 8-fold at 300 °C. The methods share their entropies, whose error can be tenfold too, and isn't in the spread.", "200 °C": {"log10_of_the_rate_per_s": {"ωB97M-V": -7.8, "PBE0-D3(BJ)": -5.3, "r²SCAN-D4": -5.2, "ωB97M(2)": -8.9, "CCSD(T)": -8.5}, "spread_across_methods_in_powers_of_ten": 3.7, "in_ωB97M-V": {"set_by": "the saddle", "ΔH_kJ_per_mol": 104, "log10_of_the_prefactor_of_exp(−ΔH/RT)_per_s": 3.7}}, "300 °C": {"log10_of_the_rate_per_s": {"ωB97M-V": -5.8, "PBE0-D3(BJ)": -3.7, "r²SCAN-D4": -3.5, "ωB97M(2)": -6.6, "CCSD(T)": -6.3}, "spread_across_methods_in_powers_of_ten": 3.1, "in_ωB97M-V": {"set_by": "the saddle", "ΔH_kJ_per_mol": 103, "log10_of_the_prefactor_of_exp(−ΔH/RT)_per_s": 3.6}}, "400 °C": {"log10_of_the_rate_per_s": {"ωB97M-V": -4.3, "PBE0-D3(BJ)": -2.5, "r²SCAN-D4": -2.4, "ωB97M(2)": -5.1, "CCSD(T)": -4.8}, "spread_across_methods_in_powers_of_ten": 2.7, "in_ωB97M-V": {"set_by": "the saddle", "ΔH_kJ_per_mol": 103, "log10_of_the_prefactor_of_exp(−ΔH/RT)_per_s": 3.7}}}, "species": [{"species": "PdCp(allyl)", "name": "(allyl)(cyclopentadienyl)palladium", "formula": "C8H10Pd", "spin": "singlet", "spins_tried": ["singlet", "triplet"], "starts_relaxed": {"by the learned potential": 38, "by DFT, until clearly higher": 3}, "in_PBE0-D3(BJ)": {"bonds_to_the_centre": [{"ligand": "Cp", "count": 1, "binds": "by 5 of its 5 possible donor atoms", "distances_Å": {"Pd–C": [2.273, 2.274, 2.287, 2.411, 2.414]}, "sum_of_those_bonds'_orders": 0.74, "ligand's_intrinsic_charge_e": -0.51}, {"ligand": "allyl", "count": 1, "binds": "by 3 of its 3 possible donor atoms", "distances_Å": {"Pd–C": [2.066, 2.117, 2.117]}, "sum_of_those_bonds'_orders": 1.34, "ligand's_intrinsic_charge_e": -0.2}], "angles_degrees": {"Cp–Pd–allyl": [175]}, "centre's_charge_e": {"intrinsic": 0.72, "Bader": 0.37}, "dipole_moment_D": 1.22, "highest_filled_level_eV": -5.47, "orbital_gap_eV": 4.35, "zero_point_energy_kJ_per_mol": 405.0, "entropy_at_298_K_J_per_mol_K": 392, "strongest_harmonic_infrared_bands_[cm⁻¹,km/mol]": [[283, 16], [567, 17], [784, 95], [1040, 33], [1399, 22]], "atoms_Å": "Pd 0.000 0.000 0.000; C -2.077 -0.311 -0.872; C -1.760 -1.613 -0.356; C -0.640 -2.080 -1.038; C -0.251 -1.075 -1.988; C -1.200 -0.026 -1.947; H -2.914 0.297 -0.563; H -2.281 -2.114 0.445; H -0.127 -3.014 -0.868; H 0.566 -1.159 -2.688; H -1.220 0.848 -2.577; C 1.998 0.525 0.461; C 1.187 0.497 1.616; C 0.067 1.357 1.624; H 2.177 1.463 -0.053; H 2.764 -0.231 0.332; H 1.295 -0.287 2.357; H 0.136 2.342 1.174; H -0.678 1.251 2.403"}}, {"species": "H2", "name": "hydrogen", "formula": "H2", "smiles": "[H][H]", "spin": "singlet"}, {"species": "Pd(allyl)H", "name": "(allyl)hydridopalladium", "formula": "C3H6Pd", "spin": "singlet", "spins_tried": ["singlet", "triplet"], "starts_relaxed": {"by the learned potential": 30, "by DFT, until clearly higher": 4}, "in_PBE0-D3(BJ)": {"bonds_to_the_centre": [{"ligand": "allyl", "count": 1, "binds": "by 3 of its 3 possible donor atoms", "distances_Å": {"Pd–C": [2.026, 2.155, 2.35]}, "sum_of_those_bonds'_orders": 1.17, "ligand's_intrinsic_charge_e": -0.14}, {"ligand": "H", "count": 1, "distances_Å": {"Pd–H": 1.58}, "bond_order": 0.64, "relaxed_force_constant_N_per_m": 214, "ligand's_intrinsic_charge_e": -0.27}], "angles_degrees": {"H–Pd–allyl": [133]}, "centre's_charge_e": {"intrinsic": 0.41, "Bader": 0.22}, "dipole_moment_D": 2.36, "highest_filled_level_eV": -6.32, "orbital_gap_eV": 4.24, "zero_point_energy_kJ_per_mol": 202.5, "entropy_at_298_K_J_per_mol_K": 312, "strongest_harmonic_infrared_bands_[cm⁻¹,km/mol]": [[427, 22], [526, 20], [609, 80], [892, 42], [1964, 357]], "atoms_Å": "Pd 0.000 0.000 0.000; C -2.028 -1.002 -0.638; C -1.697 0.142 -1.321; C -1.379 1.353 -0.610; H -2.431 -0.958 0.369; H -2.104 -1.948 -1.156; H -1.460 0.076 -2.378; H -1.009 2.200 -1.172; H -1.962 1.616 0.269; H 1.079 1.064 0.446"}}, {"species": "CpH", "name": "cyclopentadiene", "formula": "C5H6", "smiles": "C1=CCC=C1", "spin": "singlet"}], "run_times": ["search over shapes, conformers and spins, with the learned potential OrbMol-v2, 4 runs (2 to 19 atoms): 10 to 121 s each on 4 vCPUs (AMD EPYC, Intel Xeon).", "PBE0-D3(BJ) relaxations and vibrations, in the DFT code (19 atoms): 261 s on 8 vCPUs (AMD EPYC).", "single points in four functionals, with PBE0's charges and bond orders, in the DFT code, 2 runs (19 to 21 atoms): 153 to 213 s each on 8 vCPUs (AMD EPYC).", "PBE0-D3(BJ) relaxations and vibrations, in the DFT code, 3 runs (2 to 11 atoms): 3 to 184 s each on 4 vCPUs (AMD EPYC).", "single points in four functionals, with PBE0's charges and bond orders, in the DFT code, 3 runs (2 to 11 atoms): 10 to 155 s each on 4 vCPUs (AMD EPYC).", "PBE0 single points without and with spin–orbit coupling, in the DFT code, 2 runs (19 to 21 atoms): 12 to 14 s each on 8 vCPUs (AMD EPYC).", "CCSD(T) in a triple-zeta basis, and MP2 in a quadruple-zeta one, in the DFT code, 2 runs (19 to 21 atoms): 344 to 427 s each on 32 vCPUs (AMD EPYC).", "PBE0 single points without and with spin–orbit coupling, in the DFT code, 3 runs (2 to 11 atoms): 3 to 9 s each on 4 vCPUs (AMD EPYC).", "CCSD(T) in a triple-zeta basis, and MP2 in a quadruple-zeta one, in the DFT code (2 atoms): 3 s on 4 vCPUs (AMD EPYC).", "CCSD(T) in a triple-zeta basis, and MP2 in a quadruple-zeta one, in the DFT code (10 atoms): 27 s on 16 vCPUs (AMD EPYC).", "CCSD(T) in a triple-zeta basis, and MP2 in a quadruple-zeta one, in the DFT code (11 atoms): 24 s on 8 vCPUs (AMD EPYC).", "search for the saddle point, with the learned potential OrbMol-v2 (21 atoms): 460 s on 4 vCPUs (AMD EPYC).", "PBE0-D3(BJ) saddle search and vibrations, in the DFT code (21 atoms): 142 s on 8 vCPUs (AMD EPYC)."]}